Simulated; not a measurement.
{"formula": "Sr2Ag9Zn6", "space_group": "P6/mmm", "property": "plasma frequency and Fermi velocity", "method": {"name": "r²SCAN", "program": "The DFT code and BoltzTraP2 26.3.1", "known_error": "In our tests on 28 metals, its plasma frequencies missed the measured ones by 13% in the median and were mostly too high, most of all in the magnets Fe and FeSn, at 1.7 and 2.6 times the measured."}, "notes": ["BoltzTraP2 interpolated the bands from 6352 irreducible k-points. The sums over the Fermi surface are at 300 K, without spin–orbit coupling. The plasma frequency is Drude's, unscreened. All electrons are taken to have one mean free path λ, which isn't calculated. Correlations that make electrons heavier are left out."], "structure": {"cell": {"a": 5.698, "c": 12.686}, "sites": [["Sr", "2e", 0, 0, 0.1776], ["Ag", "3f", 0.5, 0, 0], ["Ag", "6i", 0.5, 0, 0.3354], ["Zn", "2d", "1/3", "2/3", 0.5], ["Zn", "4h", "1/3", "2/3", 0.1666]], "relaxed_in": "r²SCAN", "starting_structure": "a calculated one from the Alexandria database"}, "values": {"plasma_frequency_eV": 5.25, "rms_fermi_velocity_1e5_m_per_s": 8.33, "resistivity_times_mean_free_path_1e-16_ohm_m2": 16.6, "lowest_plasma_frequency_eV": 4.15, "highest_plasma_frequency_eV": 6.95, "resistivity_times_mean_free_path_along_best_axis_1e-16_ohm_m2": 10.8, "resistivity_times_mean_free_path_along_worst_axis_1e-16_ohm_m2": 22.7}, "ground_state": {"method": "r²SCAN", "program": "dft", "energy_above_hull_meV_per_atom": 103, "magnetic_order": "none"}, "notes_on_the_results": {"notes": ["The plasma frequency is 4.15 eV in the ab plane and 6.95 along c, with a root mean square of 5.25. On their own k-mesh, these sums have 0.32 states per eV and atom at the Fermi level.", "The resistivity times λ is 22.7 × 10⁻¹⁶ Ω m² in the ab plane and 10.8 along c, with a harmonic mean of 16.6."]}, "run_times": {"this_property": ["r²SCAN single point with band energies, 24 runs (17 atoms, 147 k-points): from 10 s (bands at 30 k-points) to 2.1 min (bands at 706 k-points) on 16 vCPUs, summing to 24 min.", "BoltzTraP2, band interpolation and Boltzmann transport, 6 runs (17 atoms, 7 bands): from 7 s (76 irreducible k-points) to 61 s (2,200 irreducible k-points) on 4 vCPUs (AMD EPYC), summing to 2.1 min.", "BoltzTraP2, band interpolation and Boltzmann transport (17 atoms, 7 bands, 6,352 irreducible k-points): 5.2 min on 32 vCPUs (AMD EPYC).", "Together these used 9.2 vCPU-hours."]}}